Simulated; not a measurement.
{"formula": "Nb3Fe", "space_group": "Pm-3n", "property": "magnetic ordering temperature, exchange couplings and magnons", "method": {"name": "r²SCAN linear response, with a classical Monte Carlo", "program": "The DFT code and UppASD 6.0.2"}, "notes": ["The spins are turned slightly, with all the electrons free to relax, and the energy is mapped on E = −Σ J e·e over pairs of unit vectors, so a positive J favours parallel spins.", "The model leaves out anisotropy, which can hold a collinear order against a small gain.", "The Curie–Weiss temperature is much rougher than an ordering temperature, and can have the wrong sign where couplings compete.", "A coupling's neighbours are the number of such pairs that an atom of its first site has, on average.", "The remaining notes are on the crystal's structure and ground state.", "r²SCAN puts the magnetic metals Cr, Fe and Co too low in energy beside many of their compounds, so one that has been made can seem unstable, most of all where that element is among its competing phases.", "r²SCAN can give a metal moments that are too large, or that the real one lacks, and can choose the wrong order."], "caution": "Some of these results are doubtful; see the notes after them.", "structure": {"cell": {"a": 5.101}, "sites": [["Nb", "6c", 0.25, 0, 0.5], ["Fe", "2a", 0, 0, 0]], "relaxed_in": "r²SCAN", "starting_structure": "a calculated one from the Alexandria database"}, "values": {"neel_temperature_K": null, "mean_field_temperature_K": null, "curie_weiss_temperature_K": -57, "model_keeps_the_order": false, "magnon_bandwidth_meV": null, "mean_spins_by_hirshfeld_partitioning_μB": {"Fe": 2.4}, "chief_couplings": [{"pair": "Fe–Fe", "distance_Å": 4.42, "neighbours": 8, "spins": "half opposed", "J_meV": 17.0}, {"pair": "Fe–Fe", "distance_Å": 5.1, "neighbours": 6, "spins": "opposed", "J_meV": -23.8}, {"pair": "Fe–Fe", "distance_Å": 7.21, "neighbours": 12, "spins": "parallel", "J_meV": 0.8}, {"pair": "Fe–Fe", "distance_Å": 8.46, "neighbours": 12, "spins": "opposed", "J_meV": 0.8}, {"pair": "Fe–Fe", "distance_Å": 8.46, "neighbours": 12, "spins": "parallel", "J_meV": -0.5}, {"pair": "Fe–Fe", "distance_Å": 8.84, "neighbours": 8, "spins": "opposed", "J_meV": -2.3}]}, "ground_state": {"method": "r²SCAN", "program": "dft", "energy_above_hull_meV_per_atom": 43, "magnetic_order": "antiferromagnetic"}, "notes_on_the_results": {"notes": ["In this calculation it is a metal. The spins of Fe are given the atoms' own moments, by Hirshfeld's partitioning, since the DFT code's figure for the moment that turns with each is much smaller, or of the other sign. The magnons depend on that choice, and are rough.", "All of one atom's couplings add up to: Fe +149 meV. In such a sum each counts as positive where it favours this order. The model fades them out between 12 and 24 Å, and each sum is of the faded ones, though the chief couplings are given whole. Pairs that the crystal's symmetry relates have different couplings in this order, which no Heisenberg model on a rigid lattice would give. The couplings are therefore averaged, and then add up to: Fe +176 meV. In the model, parallel spins lie 95 meV per spin above this order, with the structure held.", "In the model this order is stable against every small turn, so no spiral, canting or other order lies lower. That is for the averaged couplings. With those that were calculated, a small turn lowers this order's energy markedly, so a canted state or another order may lie lower.", "In a classical Monte Carlo (UppASD) it orders at 530 K, against 679 K in mean field. Couplings that oppose this order cancel 32% of those that favour it. The Monte Carlo's figure is sensitive to errors in that share.", "Magnons, by UppASD's linear spin-wave theory without anisotropy: their band is 169 meV wide, and the lowest branch's long waves travel at up to 59 km/s. Another branch, with little or no gap, reaches 93 km/s, by the same theory in our own scripts. The second is taken as the magnons' speed. The higher magnons would be broadened by the electrons' spin flips.", "Since the couplings that were calculated leave this order far from stable, neither its ordering temperatures nor its magnons count as values.", "The response is on a k-mesh of 343 points, with a smearing of 0.1 eV.", "A metal's distant couplings converge slowly. In our test on 142 metals of up to 16 atoms, by the force theorem, a k-mesh 1.5 times as fine, with the couplings faded out by 36 Å, changed the mean-field temperature by a median 1%. It changed those stiffnesses and magnon speeds that we would give as values by a median 3%, and one in ten by over 14%, and it reversed the order's stability against small turns in 9 of the metals."]}, "run_times": {"this_property": ["r²SCAN single point (16 atoms, 4×4×4 k-mesh, spin-polarised, light settings): 15 s on 4 vCPUs (AMD EPYC).", "r²SCAN single point with exchange couplings (16 atoms, 7×7×7 k-mesh, spin-polarised): 20 min on 16 vCPUs (Intel Xeon).", "UppASD, classical Heisenberg Monte Carlo temperature scan with the model's ground state and spin waves (4 spins and 1,784 couplings per cell, supercells of some thousands of spins): 6.8 min on 2 vCPUs (AMD EPYC).", "Together these used 5.5 vCPU-hours."]}}